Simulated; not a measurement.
{"material": "amorphous Al₇₉Zr₂₁ oxide", "family": "amorphous high-κ oxides", "design": {"base": "Al", "second": "Zr", "second_percent": 21, "third": null, "third_percent": 0, "fourth": null, "fourth_percent": 0, "nitrogen": 0}, "nominal_atomic_percent": {"Al": 30.33, "O": 61.61, "Zr": 8.06}, "method": "One cell of this glass, which learned potentials quenched from the melt and DFT then relaxed. One cell's values scatter about the glass's. Springs kept the hot anions from pairing. So fast a quench leaves more disorder than a real glass has, and the composition may really crystallise or unmix. VASP then calculated the cells in r²SCAN+rVV10 at one k-point, without spin. A cell counts as relaxed if no force is over 0.15 eV/Å. A learned potential proposes how the ions follow a strain or a field, and directions in which it slides are pinned. That can leave one cell's modulus a fifth too high. The moduli are Voigt's averages, an upper bound. Neighbours are counted within 1.32 times the cation's usual distance to its three nearest anions, and their means are over the cations. The mean bond length averages each kind of bond's median. The formation energy is from the elements' crystals and molecules, whose runs had their own cutoff and k-meshes, with no correction. The electrons' responses are plain r²SCAN's. The spectrum is of independent electrons on a finer mesh, with the empty bands raised by HSE06's shift. Tauc's line is fitted where α is 30,000 to 200,000 per cm, and no gap is given where it ends well below the cells' lowest transitions. The index is at 633 nm, from ε∞ in a finite field, with that spectrum's dispersion.", "check_against_measurements": {"summary": "Against measurements on dense films and bulk glasses of oxides and oxynitrides, this method's mean error, and its root-mean-square error in a change, were: density 1% low and 5% (45 cases); Young's modulus 18% low and 21% (29 cases); index 1% high and 3% (34 cases); dielectric constant κ 3% low and 37% (76 cases); Tauc gap 13% low and 23% (31 cases, and 1 with no value). Over amorphous materials of all sorts, they were 1% high and 2% for 50 bond lengths, and 1% high and 13% for 53 coordination numbers. No formation energy or thermal conductivity was compared.", "properties": {"density": {"bar": "met", "least_change_taken_as_resolved": "12%"}, "Young's modulus": {"bar": "missed, with an error in a change of 21% (23% among films), against a bar of 11% and 64% for predicting no change", "least_change_taken_as_resolved": "26%"}, "refractive index": {"bar": "missed, with an error in a change of 4.1% among films, against a bar of 3.5% and 19% for predicting no change", "least_change_taken_as_resolved": "7%"}, "dielectric constant κ": {"bar": "missed, with an error in a change of 37% (45% among films), against a bar of 15% and 90% for predicting no change", "least_change_taken_as_resolved": "57%"}, "Tauc gap": {"bar": "missed, with an error in a change of 23%, against a bar of 9% and 39% for predicting no change", "least_change_taken_as_resolved": "26%"}, "mean bond length": {"bar": "missed, with an error in a change of 2.7% among films, against a bar of 2% and 22% for predicting no change", "least_change_taken_as_resolved": "4%"}, "mean coordination number": {"bar": "missed, with an error in a change of 13% (15% among films), against a bar of 10% and 69% for predicting no change", "least_change_taken_as_resolved": "17%"}}}, "atoms_in_the_cell": {"Al": 30, "O": 61, "Zr": 8}, "density_g_per_cm3": 3.713, "youngs_modulus_gpa": 120.939, "mean_coordination": 4.816, "mean_bond_length_angstrom": 1.878, "formation_energy_ev_per_atom": -3.305, "bulk_modulus_gpa": 72.886, "shear_modulus_gpa": 49.425, "failures": [], "structure_from_the_learned_potential": {"cubic_cell_side_angstrom": 10.441, "positions_angstrom": {"Al": [[9.603, 2.9, 3.872], [7.515, 7.034, 8.807], [1.852, 0.429, 1.075], [0.254, 10.42, 7.795], [9.616, 1.852, 10.106], [6.646, 4.323, 9.21], [6.95, 2.609, 1.23], [9.882, 5.257, 2.396], [3.979, 6.083, 10.331], [5.446, 5.885, 6.435], [3.068, 4.483, 5.56], [6.439, 8.994, 4.283], [2.598, 8.763, 9.243], [5.062, 8.603, 1.991], [9.733, 4.715, 8.791], [0.423, 5.862, 5.117], [0.985, 8.174, 2.668], [4.697, 0.342, 5.276], [8.231, 8.15, 1.561], [5.253, 2.742, 7.048], [5.16, 8.435, 7.324], [0.469, 2.88, 6.258], [2.468, 2.419, 8.047], [7.017, 5.8, 1.008], [9.173, 0.314, 1.779], [8.17, 9.862, 9.34], [7.996, 3.588, 6.593], [7.295, 1.313, 4.306], [10.195, 7.804, 7.691], [0.986, 6.768, 10.341]], "O": [[0.014, 4.174, 5.083], [8.661, 8.33, 8.511], [4.653, 8.398, 3.726], [6.342, 2.494, 2.881], [6.761, 3.143, 7.916], [2.52, 7.145, 3.086], [3.111, 9.861, 5.724], [8.474, 6.379, 1.901], [7.077, 4.978, 5.974], [5.969, 5.447, 2.344], [5.286, 5.335, 9.469], [7.553, 7.512, 4.641], [8.767, 1.407, 3.102], [6.324, 7.113, 7.551], [1.798, 9.963, 2.569], [3.497, 1.306, 4.201], [3.255, 4.891, 1.034], [5.094, 5.963, 4.658], [5.413, 2.061, 0.467], [2.715, 1.909, 1.598], [9.933, 6.921, 6.19], [0.413, 1.737, 4.837], [4.088, 7.19, 6.651], [9.952, 9.482, 6.556], [8.18, 1.569, 0.602], [8.575, 9.544, 0.561], [0.082, 6.329, 8.834], [1.139, 1.403, 7.417], [10.434, 6.575, 3.541], [9.613, 3.607, 7.392], [7.254, 4.139, 0.416], [7.158, 7.277, 0.057], [8.535, 4.372, 3.361], [0.215, 3.548, 2.483], [2.129, 3.438, 6.624], [4.526, 4.329, 6.652], [6.508, 10.267, 9.065], [10.062, 3.509, 10.013], [5.639, 9.388, 5.962], [4.504, 7.224, 1.114], [7.901, 10.032, 4.76], [0.861, 8.168, 0.878], [9.562, 9.041, 2.739], [1.093, 8.726, 4.544], [3.252, 4.159, 3.838], [8.054, 5.345, 8.724], [9.411, 0.615, 8.833], [0.581, 5.482, 0.981], [4.141, 1.805, 8.094], [4.213, 9.107, 8.62], [2.14, 3.15, 9.54], [0.202, 1.005, 0.864], [6.768, 8.592, 2.438], [1.064, 8.894, 8.366], [8.279, 2.494, 5.276], [2.62, 10.356, 10.038], [2.628, 6.997, 9.617], [5.716, 1.716, 5.76], [2.124, 6.008, 5.538], [5.765, 0.245, 3.753], [4.658, 10.173, 1.287]], "Zr": [[1.598, 3.61, 0.929], [7.14, 5.652, 4.019], [3.941, 5.715, 2.834], [9.325, 8.616, 4.845], [1.755, 0.325, 4.442], [4.603, 1.482, 2.453], [3.097, 7.867, 5.005], [4.792, 0.481, 9.714]]}}, "structure_relaxed_by_dft": {"cubic_cell_side_angstrom": 10.4, "positions_angstrom": {"Al": [[9.513, 2.935, 3.842], [7.485, 7.019, 8.765], [1.814, 0.391, 1.087], [0.253, 10.397, 7.765], [9.569, 1.906, 10.087], [6.552, 4.332, 9.152], [6.865, 2.664, 1.267], [9.901, 5.276, 2.361], [3.983, 6.033, 10.137], [5.284, 5.786, 6.696], [3.128, 4.409, 5.401], [6.426, 8.9, 4.203], [2.598, 8.745, 9.185], [5.133, 8.519, 1.875], [9.689, 4.713, 8.784], [0.439, 5.845, 5.096], [1.035, 8.155, 2.694], [4.667, 0.279, 5.247], [8.355, 8.183, 1.577], [5.257, 2.628, 7.041], [5.137, 8.401, 7.311], [0.45, 2.873, 6.194], [2.454, 2.439, 7.956], [7.102, 5.863, 1.095], [9.101, 0.387, 1.786], [8.14, 9.86, 9.285], [7.959, 3.528, 6.677], [7.227, 1.289, 4.355], [10.162, 7.776, 7.686], [0.996, 6.782, 10.331]], "O": [[10.341, 4.182, 5.06], [8.646, 8.311, 8.509], [4.713, 8.226, 3.6], [6.239, 2.555, 2.921], [6.735, 3.033, 7.97], [2.533, 7.101, 3.048], [3.118, 9.75, 5.715], [8.692, 6.427, 1.609], [6.963, 4.908, 6.159], [6.042, 5.623, 2.457], [5.115, 5.297, 8.98], [7.537, 7.405, 4.587], [8.647, 1.445, 3.111], [6.339, 7.139, 7.483], [1.828, 9.933, 2.613], [3.465, 1.302, 4.258], [3.393, 4.814, 0.925], [4.912, 5.91, 4.804], [5.357, 2.066, 0.5], [2.697, 1.873, 1.58], [9.911, 6.88, 6.194], [0.356, 1.734, 4.784], [3.986, 7.13, 6.803], [9.9, 9.459, 6.529], [8.123, 1.66, 0.624], [8.553, 9.57, 0.55], [0.069, 6.32, 8.848], [1.164, 1.377, 7.306], [10.39, 6.589, 3.54], [9.598, 3.564, 7.408], [7.0, 4.223, 0.443], [6.998, 7.228, 0.008], [8.459, 4.465, 3.278], [0.205, 3.555, 2.476], [2.114, 3.423, 6.5], [4.488, 4.147, 6.578], [6.489, 10.267, 8.991], [9.972, 3.578, 10.069], [5.559, 9.219, 5.849], [4.513, 7.146, 1.002], [7.854, 9.954, 4.754], [0.863, 8.196, 0.899], [9.56, 9.07, 2.754], [1.119, 8.647, 4.564], [3.294, 4.09, 3.661], [8.0, 5.31, 8.694], [9.386, 0.668, 8.804], [0.776, 5.494, 1.053], [4.093, 1.755, 8.057], [4.219, 9.094, 8.607], [2.047, 3.125, 9.461], [0.184, 1.036, 0.89], [6.832, 8.564, 2.374], [1.061, 8.874, 8.326], [8.195, 2.551, 5.262], [2.591, 10.324, 9.996], [2.602, 6.989, 9.557], [5.765, 1.586, 5.774], [2.153, 5.928, 5.444], [5.72, 0.209, 3.716], [4.649, 10.106, 1.274]], "Zr": [[1.645, 3.595, 0.939], [7.028, 5.525, 4.231], [3.974, 5.731, 2.73], [9.305, 8.553, 4.834], [1.723, 0.298, 4.499], [4.544, 1.484, 2.478], [3.206, 7.749, 5.001], [4.767, 0.488, 9.699]]}}, "run_times": ["melt and quench on the learned potential PET-MAD-S 1.6, 6 runs (99 atoms): 5,628 to 5,799 s each on 4 vCPUs (Intel Xeon).", "r²SCAN+rVV10 relaxation in VASP, 6 runs (99 atoms): 194 to 523 s each on 16 vCPUs (AMD EPYC, Intel Xeon).", "r²SCAN response to a field in VASP, 4 runs (99 atoms): 640 to 1,394 s each on 16 vCPUs (AMD EPYC, Intel Xeon).", "r²SCAN+rVV10 force constants in VASP, 4 runs (99 atoms): 351 to 1,020 s each on 16 vCPUs (AMD EPYC, Intel Xeon).", "r²SCAN+rVV10 elastic constants in VASP, 6 runs (99 atoms): 531 to 881 s each on 16 vCPUs (AMD EPYC, Intel Xeon).", "HSE06 levels in VASP, 4 runs (99 atoms): 142 to 702 s each on 16 vCPUs (AMD EPYC).", "r²SCAN optical spectrum in VASP, 4 runs (99 atoms): 348 to 599 s each on 16 vCPUs (AMD EPYC, Intel Xeon)."]}